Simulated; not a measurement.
{"formula": "La3Se4", "space_group": "I-43d", "property": "sound speeds, the Debye temperature, and rough estimates of the thermal conductivity", "method": {"name": "Christoffel's equation for sound, starting from the crystal as relaxed in LDA", "program": "dft", "run_in": "LDA", "by_quantity": ["Debye temperature, longitudinal speed of sound, transverse speed of sound: LDA, from the elastic constants"], "in_general": "The elastic constants, from strained cells in the ground state's own method, give the speeds and the Debye temperature. Cahill's model gives the conductivity of a glass, and Slack's formula a rough one for the crystal, with no scattering calculated and the anharmonicity guessed from Poisson's ratio. In our test on 51 measured crystals, with r²SCAN's elastic constants, Slack's was typically off by a factor of 2.6, either way. The ground state's own program gives the stresses. Our own scripts fit the elastic constants to them, and apply the published formulas."}, "values": {"longitudinal_sound_speed_of_a_polycrystal_in_km/s": 4.29, "shear_sound_speed_of_a_polycrystal_in_km/s": 2.28, "Debye_mean_of_the_sound_speeds_in_km/s": 2.55, "highest_sound_speed_in_any_direction_in_km/s": 4.39, "lowest_sound_speed_in_any_direction_in_km/s": 2.2, "acoustic_impedance_of_a_polycrystal_in_MRayl": 29.8, "Debye_temperature_from_the_elastic_constants_in_K": 260, "least_lattice_thermal_conductivity_at_300_K_by_Cahill's_model_in_W/(m_K)": 0.55, "lattice_thermal_conductivity_at_300_K_by_Slack's_formula_in_W/(m_K)": null}, "structure": {"cell": {"a": 8.878}, "sites": [["La", "12a", 0.375, 0, 0.25], ["Se", "16c", 0.0771, 0.0771, 0.0771]], "relaxed_in": "LDA", "starting_structure": "a measured one from the Crystallography Open Database"}, "notes_on_the_results": {"notes": ["Sound, from the elastic constants by the DFT code's LDA: in a polycrystal 4.29 km/s lengthwise and 2.28 in shear, from a bulk modulus of 79.7 GPa, a shear modulus of 36.2 GPa and a density of 6.95 g/cm³. Its acoustic impedance is 29.8 MRayl.", "The three waves' speeds in km/s are 4.39, 2.20 and 2.20 along a. Over all directions they range from 2.20 to 4.39.", "Debye temperature: 260 K, from a mean speed of 2.55 km/s, which is over the single crystal's directions and weights the slowest waves most.", "Cahill's model gives 0.55 W/(m K) at 300 K for the conductivity that its lattice would have as a glass, which is roughly the least that it could have.", "In LDA it is a metal, whose electrons carry and scatter heat, so Slack's estimate is left out."]}, "run_times": {"this_calculation": ["LDA relaxation in a fixed cell for the elastic constants, 2 runs (14 atoms, 9×9×9 k-mesh): 4.0 min (6 steps) and 4.6 min (5 steps) on 16 vCPUs (Intel Xeon)."]}}